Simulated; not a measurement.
{"formula": "Pb3MnBr6Cl2", "space_group": "C2/m", "property": "electric field gradients and quadrupole couplings", "method": {"name": "r²SCAN+U+rVV10 (U = 1.7 eV on Mn)", "program": "dft", "known_error": "In our tests on 74 crystals, none a known magnet or with a U, 83 quadrupole couplings lay typically 10% from the measured ones, but small ones can be far off, and in four salts with nearly degenerate d orbitals Fe's Mössbauer splittings were mostly 1.6 to 3 times too large."}, "notes": ["The gradients are for atoms at rest. Vzz is the tensor's principal value of largest size. A coupling is the size of eQVzz/h, for the isotope's tabulated quadrupole moment Q (Stone, IAEA, INDC(NDS)-0833, 2021). A site's number counts its element's sites in the structure's order.", "Spin–orbit coupling is left out, which can move the gradients at and beside Pb. In our tests it moved some heavy elements' by next to nothing, and Bi's in Bi₂Se₃ by over half.", "We haven't compared a gradient at Pb1 and Pb2 with measurement, so the known error doesn't cover it.", "The gradients are those of the magnetic state, whose order, uneven filling of the orbitals or slight distortion can give a site a gradient or an asymmetry that the structure's symmetry forbids. Where it makes a site's atoms differ, the largest is given. An NQR line leaves out the hyperfine field of that order, which would split it.", "The remaining notes are on the crystal's structure and ground state.", "In our tests on five chlorides and bromides, the gap in r²SCAN with a U was up to 1.5 eV too narrow.", "With spin–orbit coupling a gap in r²SCAN+U+rVV10 is usually too narrow, so it needn't be nearer the real one than the gap without.", "r²SCAN+U+rVV10 can choose the wrong magnetic order, or give one to a crystal that really has none."], "caution": "Some of these results are doubtful; see the notes after them.", "structure": {"cell": {"a": 14.633, "b": 8.382, "c": 6.364, "beta": 92.36}, "sites": [["Pb", "2a", 0, 0, 0], ["Pb", "4f", 0.25, 0.25, 0.5], ["Mn", "2d", 0, 0.5, 0.5], ["Br", "4i", 0.3556, 0, 0.7498], ["Br", "8j", 0.0793, 0.2686, 0.7456], ["Cl", "4i", 0.173, 0, 0.2338]], "relaxed_in": "r²SCAN+U+rVV10 (U = 1.7 eV on Mn)", "starting_structure": "a calculated one from the Alexandria database"}, "values": {"sites": {"Pb1": {"Vzz_1e21_V_per_m2": -4.41, "asymmetry": 0.8}, "Pb2": {"Vzz_1e21_V_per_m2": -9.51, "asymmetry": 0.64}, "Mn": {"Vzz_1e21_V_per_m2": -0.79, "asymmetry": 0.81, "isotope": "55Mn", "quadrupole_coupling_size_MHz": 6.3, "highest_NQR_line_MHz": 1.72}, "Br1": {"Vzz_1e21_V_per_m2": 5.5, "asymmetry": 0.29, "isotope": "79Br", "quadrupole_coupling_size_MHz": 41.0, "highest_NQR_line_MHz": 20.8}, "Br2": {"Vzz_1e21_V_per_m2": -18.4, "asymmetry": 0.54, "isotope": "79Br", "quadrupole_coupling_size_MHz": 138, "highest_NQR_line_MHz": 72.0}, "Cl": {"Vzz_1e21_V_per_m2": -6.96, "asymmetry": 0.86, "Vzz_axis": "at 76° to its shortest bond (to Pb)", "isotope": "35Cl", "quadrupole_coupling_size_MHz": 13.7, "highest_NQR_line_MHz": 7.68}}}, "ground_state": {"method": "r²SCAN+U+rVV10", "program": "dft", "energy_above_hull_meV_per_atom": 69, "magnetic_order": "antiferromagnetic"}, "notes_on_the_results": {"notes": ["By Löwdin's projections, Cl's p orbital along the axis of Vzz holds 1.93 electrons, and the two across it 1.77 each on average. These counts move charge from anions to cations, so they compare only between sites with like neighbours, and to about 0.03 electron. In our tests an imbalance of under 0.2 electron followed the gradient poorly.", "Where the asymmetry is near 1, Vzz's sign and axis say little."]}, "run_times": {"this_property": ["r²SCAN+U+rVV10 single point with electric field gradients (24 atoms, 72 k-points, spin-polarised): 68 s on 16 vCPUs (Intel Xeon).", "r²SCAN+U+rVV10 single point (24 atoms, 72 k-points, spin-polarised): 92 s on 16 vCPUs (Intel Xeon).", "Together these used 43 vCPU-minutes."]}}